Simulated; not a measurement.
{"property": "core-level binding energies and their shifts (XPS)", "surface": "hydroxylated wurtzite ZnO(0001), with 5.6 bridging OH per nm²", "species": "NF3 (nitrogen trifluoride), after a reaction on the surface. It is split into NO (with O from the slab, bonded to the surface's O) and 3 × F (bonded to the surface's Zn). Within the adsorbate 3 F–N bonds opened. Within the slab 7 Zn–O and 1 O–H bonds opened and 1 O–H bond formed.", "structure_from": "r²SCAN+rVV10 in our DFT code relaxed it, after a search with a learned potential. That search was for the whole adsorbate and met this product on the way, so other products may lie lower, and the barrier to it wasn't calculated. In that functional it lies at -6.09 eV from the clean slab and the free adsorbate.", "series": ["Core levels of the products of the adsorption of fluorinating gases on hydroxylated wurtzite ZnO(0001), with 5.6 bridging OH per nm², changing the gas", "Core levels of the products of the adsorption of the compounds MF3 on hydroxylated wurtzite ZnO(0001), with 5.6 bridging OH per nm², changing the central atom M", "Core levels of the products of the adsorption of NF3 on hydroxylated (0001) faces of semiconductors, changing the compound", "Core levels of the products of the adsorption of NF3 on hydroxylated crystalline oxides, changing the oxide"], "slab": "The slab was cut from the bulk crystal, with 4 bilayers, of which the lowest 2 are held. It has one OH for every two top Zn, at places that were sought with the learned potential PET-MAD and ranked in r²SCAN+rVV10. Its back has H on half of the O, which fills its bands. Here its cell has 12 H, 54 O, 48 Zn, N and 3 F in all, on 1.08 nm², which makes 0.92 of the added species per nm². The slab is undoped, so the field of the crystal's spontaneous polarisation isn't screened by carriers.", "definition": "A binding energy is the energy that takes one electron out of that atom's core shell, with the other electrons relaxed and the nuclei held, as in the main line of an X-ray photoelectron spectrum (XPS). It counts from the clean face's vacuum level, with the substrate's own lines held where they are on the clean face, as spectra are aligned in practice. A measured spectrum counts from the sample's Fermi level, and so lies several eV lower, so it's the distances between the lines here, the substrate's included, that compare with one. A shift is this line less the other, so that a positive one is a higher binding energy. Its initial-state part is the change in the depth of the shell's Kohn–Sham level without a hole, and its final-state part is the rest, which is negative where the hole is better screened. Satellites, multiplets and vibrations are left out.", "method": "Plane-wave PAW DFT in VASP 6.6.1, in r²SCAN, HSE06 and PBEsol, all on that one structure, with a cutoff of 450 eV, real-space projectors, Gaussian smearing of 0.05 eV, the Γ point, and the Coulomb kernel cut off across the vacuum. The PAW files are H, O, Zn, N_GW and F. Each energy is the difference of two self-consistent total energies, with and without the hole (ΔSCF). The hole is spherical and has no spin, and the rest of the core is frozen. The runs have no spin. The electron leaves the slab. Our own classical correction turns the thin slab, with a hole in every cell, into a thick solid with one hole. It treats the hole as a charge in a layered dielectric (after Komsa and Pasquarello, Phys. Rev. Lett. 110, 095505, 2013), whose permittivity is the slab's own answer to a field in r²SCAN. With a hole the bands' fillings are held, with few or no empty bands, so VASP's warnings of too few bands and of their order are expected. The energy is minimised until a step gains under 3 meV, or for at most 16 steps (twice, if those still gain over 30), in PBEsol from the ground state's orbitals, and then in each other functional from the last one's. That aims at the state which grows out of the ground state, though where the hole pulls an empty level down, electrons can drift into it. Charges are Bader's, from critic2, and count the hole's own. They're only a rough guide to a shift, since a hole makes its atom's basin swell, and the border between two atoms of one element moves easily. So a species' gain of Bader electrons overstates what the hole draws from the slab, most of all where its atom is bonded to the surface. A bond here is a distance within about 0.4 Å of the sum of two covalent radii.", "scale": "The calculation gives only differences, so each functional is made to match one measured line of each element, which no shift depends on: F 1s at 694.31 eV in HF gas (as given by Beach, 1985); N 1s at 405.52 eV in NH3 gas (as given by Jana and Herbert, 2023); Zn 2p3/2 at 1021.8 eV from the Fermi level in zinc (as given by the X-Ray Data Booklet), with HSE06 made to match r²SCAN on ZnMe2 gas instead; O 1s at 539.9 eV in H2O gas (as given by Ozaki et al., 2016). ", "known_errors": "Our lab check was on OH, water and small molecules on oxides, half of them on TiO₂. r²SCAN missed 14 measured shifts between two lines of one element in one sample by 0.30 eV on average, or 11% of their mean size (HSE06 by 0.31 eV and PBEsol by 0.29 eV), and by 1.1 at most, and had the right sign in 14 of the 14 of 0.2 eV or more. It missed 4 distances between lines of unlike elements by 0.34 eV on average, or 0.16% (HSE06 by 0.26 eV and PBEsol by 0.53 eV), and by 0.5 at most. That met our own marks. It had no case like this one, with such a species on this sort of substrate, so these values' errors may be larger. The scale of Zn is set in a metallic crystal, and carries over to other materials less well. On such scales r²SCAN's binding energies of gases were off from measurements by -0.1 to +0.1 eV for Sn, -1.2 to -0.3 eV for Ti, -1.1 to -0.3 eV for Cr, +0.3 to +0.4 eV for Fe and +0.2 to +0.9 eV for Co (at most 0.3%), and no other element was tested. A distance between such a line and another element's has that error too, and shifts between like compounds should be surer. On the molecules by which we chose the PAW files, r²SCAN's shifts differed on average from those of all-electron PySCF, whose whole core relaxes, by 0.03 eV for F (3%; 8 molecules; 0.01 eV in the final-state part alone), 0.04 eV for N (1%; 8 molecules; 0.02 eV in the final-state part alone), 0.14 eV for Zn (6%; 3 molecules; 0.29 eV in the final-state part alone) and 0.03 eV for O (2%; 8 molecules; 0.05 eV in the final-state part alone). In tests on a few insulators and semiconductors, a line moved by 0.03 eV on average and 0.16 at most with the holes twice as far apart, at the same coverage (21 holes, in PBEsol); by 0.03 eV on average and 0.10 at most with a thicker slab (9 holes, in PBEsol); by 0.01 eV on average and 0.08 at most with a finer k-mesh (15 holes, in PBEsol); by 0.03 eV on average and 0.13 at most with a cutoff of 600 eV and exact projectors (9 holes, in r²SCAN). Between our thin slabs of one compound, the distance of the substrate's own lines from each other varies by up to about 0.4 eV (0.7 in SrTiO₃). No shift of a surface species from a free molecule was checked against measurements, and such a one also has the error of the face's vacuum level. The lines are for this coverage, and include the field of the species in the other cells. In three PBEsol tests outside metals, a quarter of the coverage moved a line by 0.14 to 0.37 eV, or 14 to 27% of the species' change to the vacuum level. A line also depends on its structure: bonds 0.02 Å shorter moved one molecule's Hf 4f by 0.22 eV.", "not_calculated": "The lines of 2 further sorts of atom in or beside the species.", "substrate": {"about": "Its own lines are of a hole on one atom near the clean slab's middle, which is only 5 Å under its outermost atoms, moved by their initial-state shifts to the mean of that element's atoms there.", "doubt": "This polar slab has a field of its own, which tilted the inner levels by about 0.14 eV a bilayer in a PBEsol test of one ending. That lowers the top's lines against the substrate's own by roughly 0.2 eV, which isn't taken out, and can be most of a shift.", "binding_energy_eV": {"Zn 2p3/2": {"r²SCAN": 1024.07, "HSE06": 1024.06, "PBEsol": 1024.09}, "O 1s": {"r²SCAN": 533.28, "HSE06": 533.11, "PBEsol": 533.52}}, "standard_deviation_of_those_atoms'_levels_in_r²SCAN_eV": {"Zn": 0.13, "O": 0.07}, "electronic_permittivity_in_the_slab's_middle_in_r²SCAN": 4.5, "change_of_the_vacuum_level_from_the_clean_face's_in_r²SCAN_eV": 1.56}, "lines": [{"line": "F 1s", "atom": "F1", "which_is": "F, bonded to 2 Zn of the surface", "atoms_like_it_with_itself": 1, "bond_lengths_ang": {"surface Zn": [2.11, 2.13]}, "height_over_the_clean_face's_outermost_heavy_atom_ang": 0.0, "binding_energy_eV": {"r²SCAN": 686.62, "HSE06": 686.43, "PBEsol": 686.67}, "shifts": [{"from": "free NF3's F bonded to N", "eV": {"r²SCAN": -8.17, "HSE06": -8.42, "PBEsol": -8.1}, "initial-state_part_in_r²SCAN_eV": -5.96, "final-state_part_in_r²SCAN_eV": -2.21}], "in_r²SCAN": {"bader_charge_without_and_with_the_hole_e": [-0.79, -0.05], "species'_gain_of_bader_electrons_with_the_hole": 0.22, "correction_for_the_hole's_images_already_included_eV": 2.93}}, {"line": "N 1s", "atom": "N2", "which_is": "N, bonded to 2 O of the surface", "atoms_like_it_with_itself": 1, "bond_lengths_ang": {"surface O": [1.17, 1.41]}, "height_over_the_clean_face's_outermost_heavy_atom_ang": 1.7, "binding_energy_eV": {"r²SCAN": null, "HSE06": null, "PBEsol": null}}, {"line": "F 1s", "atom": "F3", "which_is": "F, bonded to Zn of the surface", "atoms_like_it_with_itself": 1, "bond_lengths_ang": {"surface Zn": [2.04]}, "hydrogen_bonds": ["accepted from O, 1.71 Å from the H"], "height_over_the_clean_face's_outermost_heavy_atom_ang": 0.2, "binding_energy_eV": {"r²SCAN": 686.93, "HSE06": 686.79, "PBEsol": 686.98}, "shifts": [{"from": "free NF3's F bonded to N", "eV": {"r²SCAN": -7.86, "HSE06": -8.06, "PBEsol": -7.79}, "initial-state_part_in_r²SCAN_eV": -5.71, "final-state_part_in_r²SCAN_eV": -2.15}], "in_r²SCAN": {"bader_charge_without_and_with_the_hole_e": [-0.79, -0.04], "species'_gain_of_bader_electrons_with_the_hole": 0.2, "correction_for_the_hole's_images_already_included_eV": 2.94}}, {"line": "F 1s", "atom": "F4", "which_is": "F, bonded to Zn of the surface", "atoms_like_it_with_itself": 1, "bond_lengths_ang": {"surface Zn": [1.99]}, "hydrogen_bonds": ["accepted from O, 1.45 Å from the H", "accepted from O, 1.70 Å from the H"], "height_over_the_clean_face's_outermost_heavy_atom_ang": 0.6, "binding_energy_eV": {"r²SCAN": 687.65, "HSE06": 687.53, "PBEsol": 687.7}, "shifts": [{"from": "free NF3's F bonded to N", "eV": {"r²SCAN": -7.15, "HSE06": -7.33, "PBEsol": -7.07}, "initial-state_part_in_r²SCAN_eV": -5.32, "final-state_part_in_r²SCAN_eV": -1.83}], "in_r²SCAN": {"bader_charge_without_and_with_the_hole_e": [-0.79, -0.02], "species'_gain_of_bader_electrons_with_the_hole": 0.19, "correction_for_the_hole's_images_already_included_eV": 3.06}}, {"line": "Zn 2p3/2", "atom": "Zn5", "which_is": "surface Zn bonded to 3 O, and to F of the species", "atoms_like_it_with_itself": 1, "bond_lengths_ang": {"O": [1.95, 2.03, 2.04], "species F": [2.11]}, "height_over_the_clean_face's_outermost_heavy_atom_ang": -1.2, "binding_energy_eV": {"r²SCAN": 1024.27, "HSE06": 1024.3, "PBEsol": 1024.2}, "shifts": [{"from": "the substrate's own line", "eV": {"r²SCAN": 0.2, "HSE06": 0.24, "PBEsol": 0.11}, "initial-state_part_in_r²SCAN_eV": -0.29, "final-state_part_in_r²SCAN_eV": 0.49}], "in_r²SCAN": {"bader_charge_without_and_with_the_hole_e": [1.36, 1.95], "correction_for_the_hole's_images_already_included_eV": 2.8}}, {"line": "Zn 2p3/2", "atom": "Zn6", "which_is": "surface Zn bonded to 3 O, and to F of the species", "atoms_like_it_with_itself": 2, "bond_lengths_ang": {"O": [1.93, 1.95, 1.95], "species F": [2.04]}, "height_over_the_clean_face's_outermost_heavy_atom_ang": -1.4, "binding_energy_eV": {"r²SCAN": 1024.42, "HSE06": 1024.48, "PBEsol": 1024.39}, "shifts": [{"from": "the substrate's own line", "eV": {"r²SCAN": 0.35, "HSE06": 0.42, "PBEsol": 0.3}, "initial-state_part_in_r²SCAN_eV": 0.07, "final-state_part_in_r²SCAN_eV": 0.28}], "in_r²SCAN": {"bader_charge_without_and_with_the_hole_e": [1.3, 1.89], "correction_for_the_hole's_images_already_included_eV": 2.78}}, {"line": "O 1s", "atom": "O7", "which_is": "surface O bonded to N of the species", "atoms_like_it_with_itself": 1, "bond_lengths_ang": {"species N": [1.17]}, "height_over_the_clean_face's_outermost_heavy_atom_ang": 1.4, "binding_energy_eV": {"r²SCAN": null, "HSE06": null, "PBEsol": null}}, {"line": "O 1s", "atom": "O8", "which_is": "surface O bonded to 2 H and Zn", "atoms_like_it_with_itself": 1, "bond_lengths_ang": {"H": [0.99, 0.99], "Zn": [2.06]}, "hydrogen_bonds": ["donated to F, 1.71 Å from the H", "donated to F, 1.70 Å from the H"], "height_over_the_clean_face's_outermost_heavy_atom_ang": 0.6, "binding_energy_eV": {"r²SCAN": 536.39, "HSE06": 536.39, "PBEsol": 536.29}, "shifts": [{"from": "the substrate's own line", "eV": {"r²SCAN": 3.12, "HSE06": 3.27, "PBEsol": 2.77}, "initial-state_part_in_r²SCAN_eV": 1.11, "final-state_part_in_r²SCAN_eV": 2.01}], "in_r²SCAN": {"bader_charge_without_and_with_the_hole_e": [-1.33, -0.86], "correction_for_the_hole's_images_already_included_eV": 3.04}}, {"line": "Zn 2p3/2", "atom": "Zn9", "which_is": "surface Zn bonded to 4 O, and to F of the species", "atoms_like_it_with_itself": 1, "bond_lengths_ang": {"O": [2.07, 2.07, 2.09, 2.17], "species F": [2.13]}, "height_over_the_clean_face's_outermost_heavy_atom_ang": -1.0, "binding_energy_eV": {"r²SCAN": 1024.09, "HSE06": 1024.11, "PBEsol": 1024.02}, "shifts": [{"from": "the substrate's own line", "eV": {"r²SCAN": 0.02, "HSE06": 0.05, "PBEsol": -0.07}, "initial-state_part_in_r²SCAN_eV": -0.6, "final-state_part_in_r²SCAN_eV": 0.62}], "in_r²SCAN": {"bader_charge_without_and_with_the_hole_e": [1.39, 1.98], "correction_for_the_hole's_images_already_included_eV": 2.82}}], "agreement_of_the_functionals": {"shifts_whose_sign_they_agree_on": 6, "shifts_whose_sign_they_disagree_on": 0, "other_shifts_within_0.1_eV_of_zero_in_one_or_more": 1, "their_mean_span": "0.24 eV, or 6% of the shifts' mean size"}, "clean_face's_top_atoms'_binding_energies_in_r²SCAN_eV": ["O bonded to H and 3 Zn, 0.0 Å deep: 534.63", "Zn bonded to 5 O, 1.1 Å deep: 1024.53", "Zn bonded to 4 O, 1.4 Å deep: 1024.38", "O bonded to 4 Zn, 1.7 Å deep: 533.29", "O bonded to 4 Zn, 2.1 Å deep: 533.06"], "structure": {"about": "In Å, with z along the outward normal. The atoms with lines are numbered, and the rest of the species and the slab's nearest atoms follow.", "cell_ang": [[11.174, 0.0, 0.0], [-5.587, 9.677, 0.0], [0.0, 0.0, 23.0]], "atoms": ["F1 0.00 0.00 0.00", "N2 1.17 -2.05 1.72", "F3 0.67 3.19 0.16", "F4 3.58 0.07 0.63", "Zn5 0.83 1.50 -1.23", "Zn6 0.91 4.45 -1.42", "O7 0.30 -2.78 1.43", "O8 3.25 2.71 0.61", "Zn9 -1.86 -0.07 -1.04", "H 2.28 2.88 0.65", "H 3.36 1.75 0.79", "O 1.99 -1.79 0.61", "H 2.62 -1.00 0.82", "O -0.95 4.65 -1.92", "O -0.99 1.58 -1.93", "O 1.81 6.09 -1.96", "O 1.98 2.95 -2.06", "Zn 3.81 -0.14 -1.34", "O 1.97 -0.03 -1.93", "Zn 3.79 3.07 -1.34", "O -0.93 -1.70 -1.92", "O -3.71 -0.23 -2.01", "O -2.93 1.51 -0.01", "Zn 0.90 -1.54 -1.30", "O -2.89 -1.93 0.01", "H -3.02 1.52 0.94", "Zn -2.02 3.10 -1.14", "Zn -4.45 1.45 -1.37", "H -2.94 -2.07 0.96", "Zn -0.91 4.67 -3.87", "Zn 1.90 3.05 -3.99", "O 4.82 1.47 -1.82", "H -2.95 4.89 0.91"]}, "run_times": ["the ground state of a slab in VASP, in PBEsol and then r²SCAN and then HSE06, with its answer to a field (118 atoms): 2,384 s on 16 vCPUs (AMD EPYC).", "a core hole of a slab in VASP, in PBEsol and then r²SCAN and then HSE06, 9 runs (118 atoms): 1,050 to 1,662 s each on 16 vCPUs (AMD EPYC, Intel Xeon).", "a core hole of a slab in VASP, in r²SCAN and then HSE06, 2 runs (118 atoms): 1,863 to 2,278 s each on 16 vCPUs (AMD EPYC, Intel Xeon)."]}